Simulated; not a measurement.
{"formula": "CuScSnTe2Se", "space_group": "Cmcm", "property": "elastic stiffness", "method": {"name": "r²SCAN, from the stresses under small strains with the atoms relaxed, at 0 K", "program": "dft", "known_error": "In our tests of r²SCAN on semiconductors and insulators without moments, the bulk modulus was typically 6% from the measured one (167 crystals), and the shear modulus 4%, mostly too high (57)."}, "notes": ["The values leave out spin–orbit coupling.", "The remaining notes are on the crystal's structure and ground state.", "r²SCAN puts Cu's and Ag's filled d levels too high, so such a compound's gap is typically 0.6 to 1.1 eV too narrow, and can close.", "With spin–orbit coupling a gap in r²SCAN is usually too narrow, so it needn't be nearer the real one than the gap without."], "caution": "Some of these results are doubtful; see the notes after them.", "values": {"bulk_modulus_GPa": null, "shear_modulus_GPa": null, "young_modulus_GPa": null, "poisson_ratio": null, "elastically_stable": null, "elastic_constants_GPa": null, "density_g_per_cm3": 6.26}, "structure": {"cell": {"a": 4.125, "b": 14.147, "c": 10.214}, "sites": [["Cu", "4c", 0, 0.4777, 0.25], ["Sc", "4a", 0, 0, 0], ["Sn", "4c", 0, 0.7357, 0.25], ["Te", "8f", 0, 0.3573, 0.0584], ["Se", "4c", 0, 0.0728, 0.25]], "relaxed_in": "r²SCAN", "starting_structure": "a calculated one from the Open Quantum Materials Database"}, "ground_state": {"method": "r²SCAN", "program": "dft", "energy_above_hull_meV_per_atom": 103, "magnetic_order": "none"}, "notes_on_the_results": {"notes": ["A strain of about 1% moves atoms by up to 0.57 Å, and that cell ends about 9 meV per atom below the relaxed crystal. So the crystal is unstable, or only a small barrier keeps it from a lower structure, and there are no reliable elastic constants. Atoms of the site Sn move furthest, one of them roughly along a, under the strain ε₃ = +1%, ε₆ = −1.5% (x along a and y in the plane of a and b).", "A linear fit to the stresses all the same gives, in GPa, C₁₁ = 94.4, C₁₂ = 40.1, C₁₃ = 18.4, C₂₂ = 87.8, C₂₃ = 31.6, C₃₃ = 95.2, C₄₄ = 17.2, C₅₅ = 22.7, C₆₆ = 21.5 (atoms relaxed under strains of about 1%, x along a and y in the plane of a and b). Hill's mean of those gives a bulk modulus of 50.7 GPa and a shear modulus of 23.9 GPa. These numbers may be far off, and don't count as results.", "That fit includes the lower structure's stress, so its numbers aren't this crystal's."]}, "run_times": {"this_property": ["r²SCAN relaxation in a fixed cell for the elastic constants, 6 runs (12 atoms, 160 k-points): from 32 s (4 steps) to 1.7 min (9 steps) on 16 vCPUs, summing to 4.8 min."]}}